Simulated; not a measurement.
{"formula": "C7H16B9N", "space_group": "Cc", "property": "orbital make-up of the electronic states", "method": {"name": "r²SCAN+rVV10, with Löwdin's projections of the states", "program": "our DFT code", "known_error": "In our tests on 61 crystals, our DFT code and VASP agreed within 0.05 eV on a centre and 1 point on a share nine times in ten, but another choice of orbitals often changes a share by 10 to 60% of itself, and typically moves a centre by 0.1 eV, or by 0.3 for an early metal's d and 0.7 for a metal's p."}, "notes": ["Our DFT code projects the states on free atoms' orbitals, made orthogonal by Löwdin's method, and our own script averages over energy, so counts and shares are approximate.", "A shell's centre is the mean energy of the middle 80% of its filled states, over all its element's atoms, and its marks are the means around their 10% and 90% points. Its count includes its share of the bonds, so a formally empty shell has one too.", "Energies are from the valence-band top, and states are counted down to −12 eV. A shell may have gaps between its marks, so its centre is a mean and needn't be a level. Weight in a distant band can pull a mark far out, and the centre too.", "The shares of the highest filled and the lowest empty state are means over any states that are degenerate with them. Those within 0.3 eV can differ, since a flatter band nearby can outweigh that state.", "The rest of the states lies in shells that aren't named, such as most elements' outer s, or in no orbital, as between the atoms.", "The remaining notes are on the crystal's structure and ground state.", "In a crystal of molecules, the gap in r²SCAN+rVV10 was typically 35 to 45% narrower than by G₀W₀ in our tests."], "caution": "Some of these results are doubtful; see the notes after them.", "values": {"filled_shells": {"C 2p": {"electrons_per_atom": 2.7, "centre_eV": -5.34, "lower_mark_eV": -9.6, "upper_mark_eV": -1.9}, "H 1s": {"electrons_per_atom": 0.8, "centre_eV": -4.57, "lower_mark_eV": -8.8, "upper_mark_eV": -1.9}, "B 2p": {"electrons_per_atom": 2.3, "centre_eV": -3.5, "lower_mark_eV": -8.1, "upper_mark_eV": -1.1}, "N 2p": {"electrons_per_atom": 3.4, "centre_eV": -7.43, "lower_mark_eV": -11.7, "upper_mark_eV": -3.0}}, "shares_within_0.3_eV_of_the_valence_band_top_percent": {"B 2p": 66, "C 2p": 25, "H 1s": 4, "N 2p": 2, "the rest": 4}, "shares_within_0.3_eV_of_the_conduction_band_bottom_percent": {"C 2p": 70, "N 2p": 20, "B 2p": 5, "the rest": 4}, "shares_of_the_highest_filled_state_percent": {"B 2p": 63, "C 2p": 27, "H 1s": 4, "N 2p": 2, "the rest": 3}, "shares_of_the_lowest_empty_state_percent": {"C 2p": 69, "N 2p": 20, "B 2p": 6, "the rest": 4}}, "structure": {"cell": {"a": 7.352, "b": 18.567, "c": 8.427, "beta": 99.06}, "sites": [["C", "4a", 0, 0.0215, 0], ["C", "4a", 0.0014, 0.2499, 0.9574], ["C", "4a", 0.009, 0.171, 0.9676], ["C", "4a", 0.1072, 0.2857, 0.8323], ["C", "4a", 0.1395, 0.0544, 0.9316], ["C", "4a", 0.1441, 0.1284, 0.9157], ["C", "4a", 0.3674, 0.4356, 0.5488], ["H", "4a", 0.0068, 0.274, 0.2516], ["H", "4a", -0.0053, 0.0362, 0.5153], ["H", "4a", 0.0312, 0.4835, 0.8878], ["H", "4a", 0.0307, 0.3726, 0.614], ["H", "4a", 0.1765, 0.2484, 0.7633], ["H", "4a", 0.1835, 0.0916, 0.2882], ["H", "4a", 0.1802, 0.2312, 0.5092], ["H", "4a", 0.2341, 0.4099, 0.1941], ["H", "4a", 0.2468, 0.0219, 0.8929], ["H", "4a", 0.255, 0.1535, 0.8659], ["H", "4a", 0.253, 0.4553, 0.6028], ["H", "4a", 0.2726, 0.3339, 0.5659], ["H", "4a", 0.2824, 0.1912, 0.3091], ["H", "4a", 0.3363, 0.2545, 0.0818], ["H", "4a", 0.3175, 0.0824, 0.6351], ["H", "4a", 0.3657, 0.3773, 0.8671], ["B", "4a", 0.019, 0.3581, 0.7505], ["B", "4a", 0.0138, 0.3026, 0.1264], ["B", "4a", 0.0289, 0.4199, 0.908], ["B", "4a", 0.1441, 0.3776, 0.0871], ["B", "4a", 0.2088, 0.291, 0.0299], ["B", "4a", 0.2177, 0.3635, 0.8986], ["B", "4a", 0.3173, 0.125, 0.3418], ["B", "4a", 0.3144, 0.2036, 0.4728], ["B", "4a", 0.3967, 0.1186, 0.5514], ["N", "4a", 0.3755, 0.3637, 0.5307]], "relaxed_in": "r²SCAN+rVV10", "starting_structure": "a measured one from the Crystallography Open Database"}, "ground_state": {"method": "r²SCAN+rVV10", "program": "our DFT code", "energy_above_hull_meV_per_atom": 208, "magnetic_order": "none"}, "notes_on_the_results": {"notes": ["What a shell has below the lowest energy that is counted, as in the 2s bands of N, O and F, is left out, so its count can be short. That limit may run through a band here, so the marks and centres of N 2p may depend on it.", "The remaining notes are on the crystal's structure and ground state.", "Its volume ends 6% smaller than in the measured structure from which it began. The calculation leaves out thermal and zero-point expansion."]}, "run_times": {"this_property": ["Our DFT code, r²SCAN+rVV10 single point with density of states (66 atoms, 48 k-points, 448-point k-mesh for the density of states): 3.4 min on 16 vCPUs (AMD EPYC)."]}}